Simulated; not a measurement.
{"property": "adsorption energy", "adsorbate": "SiMe2(NMe2)2", "adsorbate_name": "bis(dimethylamino)dimethylsilane", "adsorbate_formula": "C6H18N2Si", "surface": "bare Cu₂O(111)", "series": ["Adsorption of SiMe2(NMe2)2 on bare oxides, changing the oxide"], "definition": "The energy of the slab with one adsorbate, less those of the relaxed clean slab and the free adsorbate, so that a negative one means binding. It has no zero-point, thermal or spin–orbit term.", "method": "Plane-wave PAW DFT, with a dipole correction and Gaussian smearing of 0.01 eV, extrapolated to none. r²SCAN+rVV10 relaxed the slabs at a cutoff of 570 eV with the Γ point. rev-vdW-DF2, RPBE-D3, HSE06-D3 and ωB97M-V are self-consistent single points on those structures, at 510 eV (570 for ωB97M-V). D3 is the dftd3 library's, with zero damping for RPBE and Becke–Johnson damping for HSE06. The free adsorbate is in a box, at Γ, relaxed from a conformer that the learned potential OrbMol chose. The DFT code's cutoffs are the middle of a smooth edge, and its single points have its search for lower electronic states. The slab's runs have no spin, and that with the adsorbate was tested for a magnetic state.", "slab": "The slab was cut from the bulk crystal, with 4 trilayers, of which the lowest 2 are held. Its back is bare and relaxed. Its cell has 32 O and 64 Cu, and one adsorbate on one side, which is 0.81 per nm².", "search": "The learned potential PET-MAD with D3 and another learned potential proposed poses from 240 starts and 48 further moves. DFT took a few steps in 10 trials, and went on to relax 5. The search was for the whole molecule, and didn't look for its reactions, whose products may lie much lower. Starts were put in contact, so a barrier may lie between the gas and a structure here.", "known_errors": "Against 25 measured energies of small molecules on bare MgO, TiO₂ and ZnO, r²SCAN+rVV10 passed our check. It missed them by 0.12 eV on average (20% of their mean), always binding too strongly, and changes between like cases by 0.08 eV (23%). The other methods' errors in the energies were 9% in rev-vdW-DF2, 17% in RPBE-D3, 24% in HSE06-D3 and 19% in ωB97M-V. None of those adsorbates had Si, so this case counts as unchecked. In 76 adsorptions of molecules on silicon and, less often, its oxide and nitride, mostly weak ones, the mean differences from our values corrected to CCSD(T) were 8% (0.05 eV) for r²SCAN+rVV10, 10% for rev-vdW-DF2, 12% for ωB97M-V, 15% for RPBE-D3 and 17% for HSE06-D3. In 70 random cases, two searches that were at least as thorough as this one differed by over 0.05 eV in five (by up to 1.2 eV, or about 50%), and in a sixth only one of them found a minimum with the molecule whole. So a lower structure is missed in a few per cent or more. In 25 cases, 1.3 to 2 times the area moved the energy by 0.02 eV on average (1%), and 0.19 at most. In 27 cases on nine crystalline faces, a slab half as thick again moved it by 0.01 eV on average (1%) and 0.08 at most, but on rutile TiO₂(110) the thickness moved it by up to 0.3 eV (12%).", "notes": ["This is the stoichiometric face, whose singly bonded Cu have sunk sideways, 1.6 Å from their sites, and move easily. A face without them may be more stable, and wasn't tried.", "The energies here count from a higher, metastable form."], "adsorption_energy_eV": {"r²SCAN+rVV10": -1.91, "rev-vdW-DF2": -1.61, "RPBE-D3": -2.07, "HSE06-D3": -1.99, "ωB97M-V": -2.0}, "agreement": "The 5 functionals agree on the sign. They span 0.46 eV, or 24% of r²SCAN+rVV10's value.", "log10_of_the_desorption_rate_per_s": {"about": "Only an estimate, which takes the binding energy for the barrier. Its prefactor of 1e16 per second is assumed, and could be off by two or three powers of ten. Each 0.1 eV of error in the energy is about another, and r²SCAN+rVV10 mostly binds too strongly, so the true rate is probably higher, and may lie outside the range. A reaction may come first.", "150 °C": {"r²SCAN+rVV10": -7, "range_over_the_functionals": [-9, -3]}, "300 °C": {"r²SCAN+rVV10": -1, "range_over_the_functionals": [-2, 2]}}, "in_r²SCAN+rVV10": {"geometry": {"about": "A bond here is a distance within 0.4 Å of the sum of two covalent radii, or 0.3 Å with H.", "binding": "1 of its N is bonded to 1 Cu of the surface.", "bonds_to_the_surface": {"adsorbate N (which had bonds to 2 C and 1 Si) to surface Cu (which had bonds to 1 O)": {"ang": [1.97], "bond_index_ICOBI": [0.35]}}, "height_of_its_lowest_N_over_the_outermost_O_ang": 1.73, "its_most_changed_bonds_free_and_adsorbed_ang": {"Si–N": [[1.724, 1.832], [1.724, 1.73]], "C–N": [[1.445, 1.495], [1.448, 1.494], [1.445, 1.46], [1.448, 1.461]], "Si–C": [[1.871, 1.852], [1.871, 1.872]]}, "angles_free_and_adsorbed_deg": {"at its bonded N": [[112.5, 120.1, 124.5], [106.7, 107.8, 110.0]]}, "largest_move_in_the_slab_but_for_H_ang": {"Cu": 1.56}, "shortest_distance_to_its_periodic_images_ang": 5.67}, "parts_of_the_energy_eV": {"straining_the_slab": 0.57, "straining_the_adsorbate": 0.55, "between_its_periodic_images_without_the_slab": 0.0, "joining_the_two_in_those_shapes": -3.03}, "rVV10's_term_within_the_whole_eV": -0.67, "bader_charges_e": {"net_on_the_adsorbate's_atoms": 0.12, "at_its_closest_bonds_before_and_after": {"adsorbate N (which had bonds to 2 C and 1 Si)": [-1.53, -1.39], "surface Cu (which had bonds to 1 O)": [0.32, 0.55]}}, "dipole_of_the_free_adsorbate_debye": 0.06, "shift_of_the_vacuum_level_on_adsorption_eV": -1.38, "other_relaxed_structures": [{"binding": "2 of its H are each bonded to 1 Cu of the surface.", "closest_bonds": ["adsorbate H (which had bonds to 1 C) to surface Cu (which had bonds to 1 O), 1.73 Å", "adsorbate H (which had bonds to 1 C) to surface Cu (which had bonds to 1 O), 1.76 Å"], "energy_from_the_same_zero_eV": -1.17}], "structure": {"about": "In Å, from the slab's nearest atom, with z along the outward normal.", "cell_ang": [[11.965, 0.0, 0.0], [-5.982, 10.362, 0.0], [0.0, 0.0, 30.0]], "adsorbate": ["Si 1.18 0.17 3.03", "C 0.52 0.70 4.70", "H -0.23 0.02 5.10", "H 1.37 0.70 5.40", "H 0.10 1.71 4.71", "C 2.05 -1.45 3.22", "H 2.93 -1.30 3.85", "H 2.40 -1.87 2.27", "H 1.41 -2.18 3.71", "C 2.04 2.78 2.80", "N 2.26 1.38 2.43", "C 3.69 1.08 2.42", "H 2.58 3.43 2.10", "H 0.99 3.04 2.73", "H 2.40 3.00 3.82", "H 4.21 1.80 1.78", "H 3.87 0.08 2.01", "H 4.14 1.14 3.42", "C -0.91 -1.37 2.31", "N -0.28 -0.06 1.95", "C -1.30 0.99 2.23", "H -0.27 -2.20 1.98", "H -1.88 -1.45 1.82", "H -1.06 -1.45 3.39", "H -1.64 0.93 3.27", "H -2.17 0.84 1.58", "H -0.88 1.98 2.03"], "nearest_atoms_of_the_slab": ["Cu 0.00 0.00 0.00", "O 2.94 -2.08 0.22", "O -3.42 -1.37 0.11", "O 0.08 3.13 0.26", "Cu 4.41 2.67 -0.45", "Cu -1.95 -2.18 -0.58", "Cu -3.39 0.31 -0.55", "Cu 3.10 -0.41 -0.47", "Cu -1.50 2.72 -0.55", "O 5.66 3.75 0.30", "Cu 1.58 2.29 -0.30", "O 3.12 1.40 -0.82", "Cu 1.33 -2.58 -0.42", "O -3.24 2.14 -0.79", "O -0.39 -3.15 -0.78", "Cu 2.68 4.34 -0.87", "Cu 4.43 -2.90 -0.37", "Cu 5.60 -0.85 -0.88", "Cu -0.35 -4.94 -0.34", "Cu 0.20 4.80 -0.41", "Cu -4.69 -2.52 -0.43", "O -0.01 0.15 -1.87"]}}, "orbital_levels_from_the_vacuum_eV": {"about": "A thin slab's edges differ from a thick crystal's, and may be those of either face. An empty level within 1.2 eV of the vacuum is left out.", "r²SCAN+rVV10": {"clean_slab_over_the_whole_zone": {"highest_filled": -5.16, "lowest_empty": -4.29}, "free_adsorbate": {"highest_filled": -4.92}, "with_the_adsorbate_on_the_mesh": {"highest_filled": -3.82, "lowest_empty": -2.92, "shares_of_those_on_the_adsorbate": [0.0, 0.02]}}, "HSE06": {"clean_slab_over_the_whole_zone": {"highest_filled": -5.8, "lowest_empty": -3.76}, "free_adsorbate": {"highest_filled": -5.62}, "with_the_adsorbate_on_the_mesh": {"highest_filled": -4.48, "lowest_empty": -2.43, "shares_of_those_on_the_adsorbate": [0.01, 0.02]}}}, "runs_below": "They are those on the slab with its adsorbate, and any that ran out of memory. The references' had like inputs, and are left out with their warnings. The first steps were stopped after six on purpose, which the DFT code can call a failure.", "run_times": ["relaxations with a learned potential, and not DFT (123 atoms): 22 s on one shared H100.", "search for poses with the learned potential PET-MAD-S 1.6.0 and D3 (123 atoms): 1,439 s on 16 vCPUs (Intel Xeon).", "r²SCAN+rVV10 first steps from several poses in the DFT code, 3 runs (123 atoms): 369 to 1,086 s each on 8 vCPUs (Intel Xeon).", "r²SCAN+rVV10 relaxation, 5 runs (123 atoms): 111 to 295 s each on 8 vCPUs (AMD EPYC, Intel Xeon).", "r²SCAN+rVV10 single point, 3 runs (123 atoms): 283 to 672 s each on 8 vCPUs (AMD EPYC, Intel Xeon).", "rev-vdW-DF2 and RPBE single points (123 atoms): 206 s on 8 vCPUs (Intel Xeon).", "HSE06 single point (123 atoms): 644 s on 8 vCPUs (AMD EPYC).", "run in the DFT code that needed more memory: 1,427 s on 8 vCPUs (Intel Xeon).", "ωB97M-V single point (123 atoms): 1,071 s on 16 vCPUs (AMD EPYC)."]}